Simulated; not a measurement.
{"material": "amorphous SiO₂/largely crystalline HfO₂ with an oxide layer of 75% Sc and 25% Ge", "family": "dipole layers between amorphous silica and largely crystalline hafnia", "design": {"dopant": "Ge", "codopant": "Sc", "share": 75}, "added_cations_1e14_per_cm2": {"Ge": 1.81, "Sc": 5.44}, "method": "Learned potentials made this structure. NEP89 quenched the two films, and PET-MAD relaxed them, and then, with every mass set to 25 u, melted the middle of the stack at 5000 K, held it at 3200 K for 4.5 ps, cooled it to 1400 K in 9 ps and then to 100 K, and relaxed it. r²SCAN at 500 eV (PAW, Γ point, dipole correction) then relaxed it for up to 12 steps, towards 0.12 eV/Å. Atoms tagged 0 stayed where the potentials put them, and those tagged 2 moved as one body. The undoped stacks' and crystalline oxides' values were calculated beforehand in the DFT code, with the same PAW files. A threshold shift is the vacuum step of a blank, which is the same stack with a layer of HfO₂, less this stack's.", "check_against_measurements": "This method missed its check: for six elements, differences between mean shifts were 0.32 V off, where 0.25 was allowed and predicting no change gives 0.44. That supports a large change's direction, and not its size. The other quantities are unchecked. No measured shift was compared for Ge. Measured with Sc alone, in other stacks: −0.05 V for a whole film of its oxide, with fixed charge taken out (Adachi et al., ECS Transactions 11(4), 157, 2007).", "limits": "There is no silicon channel, gate metal or fixed charge, and the layer was put at the interface by hand. The potentials have no explicit long-range electrostatics. PET-MAD's energies favour large dipoles more than r²SCAN's do, so it probably exaggerates differences between layers. The slab's free faces can set its gap. The melt's height is fixed by an assumed volume for each oxide, which the added thickness mostly repeats.", "note": "This is one small glass. Its step scatters from glass to glass by 0.6 to 1.2 V, depending on the layer, so only the mean of many is a prediction. A state's shares are as the DFT code divides it among the atoms, and another division would give other shares.", "zero_of_the_shifts": "The blank only adds HfO₂ to HfO₂, which should shift nothing, yet its vacuum step lies 0.26 ± 0.05 V from that of the stack with no layer, for an unknown cause. So the zero of these shifts is unsure by about that much, and those from the blank were mostly more negative than the measured ones. This layer's mean shift is negative from the blank and positive from the stack with no layer, so the calculation doesn't show which way it moves a threshold.", "threshold_shift_of_all_cells_V": {"mean": -0.05, "standard_error": 0.074, "cells": 128, "mean_from_the_stack_with_no_layer": 0.215}, "r2SCAN": {"vacuum_step_hafnia_less_silica_eV": -2.102, "slab_gap_eV": 3.713, "highest_filled_state_shares": {"O": 0.95, "Si": 0.04, "Hf": 0.0, "Sc": 0.0, "Ge": 0.01}, "lowest_empty_state_shares": {"O": 0.39, "Si": 0.0, "Hf": 0.6, "Sc": 0.0, "Ge": 0.0}, "threshold_shift_V": 1.136, "largest_force_left_eV_per_angstrom": 0.085, "dopants": {"Ge": {"effective_coordination_number": 3.97, "oxygen_bond_angstrom": 1.766, "share_of_its_oxygens_on_Si": 0.62, "share_of_its_oxygens_on_Hf": 0.25}, "Sc": {"effective_coordination_number": 4.36, "oxygen_bond_angstrom": 2.048, "share_of_its_oxygens_on_Si": 0.42, "share_of_its_oxygens_on_Hf": 0.58}}, "Si_O_Si_bridges": 40, "oxygens_on_one_Si": 16, "O_O_bonds": 0}, "HSE06_on_that_structure": {"vacuum_step_hafnia_less_silica_eV": -2.24, "slab_gap_eV": 4.854}, "structure_from_the_learned_potentials": {"cell_angstrom": [10.5, 10.5, 29.0], "elements": "O Si Si Si O O O Si O O O O O O O Si O O Si Si O O Si O O Si O O Si O Si O Si O Si O O O Si O O O O O Si Si O O O Si O O O O Si O O Si O O O O O Si O Si O Si Si Si O O O O Hf O O O Hf Hf O Hf O Hf Hf O O Hf O O O O Hf O O O O Hf Hf O O O Hf O O Hf O O O O Hf O Hf Hf O O Hf Hf Hf O O O O O O O O O Hf O O Hf Hf Hf Hf O O O O Hf O O O O O Sc O O Sc Ge O Sc O Ge O O O O Sc Sc O O Sc O O", "tags": "000101011001010100111011011100010111100000010000100101010111101011000101121212111112222212121112122222221121222112121211212212111121221211222111111111111111111111111", "positions_angstrom": [[7.743, 0.365, 5.748], [9.655, 6.299, 8.366], [7.18, 1.645, 6.623], [8.78, 6.055, 11.262], [1.966, 5.513, 5.95], [2.828, 4.333, 9.788], [10.245, 7.582, 7.582], [2.098, 8.592, 10.37], [1.589, 0.876, 11.339], [6.762, 8.245, 5.553], [7.498, 1.3, 8.201], [0.218, 8.865, 13.709], [8.402, 5.485, 7.716], [5.902, 8.601, 12.235], [0.429, 5.288, 8.288], [5.436, 1.954, 12.233], [3.124, 0.401, 6.974], [3.268, 7.054, 7.712], [10.137, 8.36, 12.302], [3.169, 5.754, 10.555], [7.404, 6.937, 11.21], [9.973, 4.476, 5.996], [7.124, 5.496, 14.982], [6.02, 6.49, 15.781], [5.882, 6.712, 7.541], [1.204, 2.578, 15.21], [8.657, 9.046, 12.113], [7.133, 9.687, 10.207], [1.796, 0.036, 7.844], [5.55, 1.588, 6.423], [4.544, 6.226, 8.299], [0.638, 8.826, 11.083], [3.195, 3.532, 8.391], [9.423, 6.588, 9.882], [8.434, 2.814, 11.664], [6.811, 2.378, 11.437], [8.582, 4.435, 11.327], [1.057, 1.199, 8.739], [6.973, 10.341, 8.75], [4.412, 6.795, 5.414], [4.245, 4.676, 7.916], [9.366, 8.758, 5.562], [4.045, 2.17, 8.499], [8.562, 6.204, 15.017], [7.913, 9.271, 6.142], [8.308, 4.665, 6.319], [7.144, 5.593, 5.515], [2.264, 9.379, 8.89], [6.477, 5.192, 13.556], [2.872, 6.86, 6.134], [5.365, 10.351, 8.392], [4.588, 6.32, 9.898], [7.734, 9.245, 7.791], [3.345, 9.004, 11.369], [6.051, 6.814, 5.929], [9.427, 1.895, 10.631], [7.751, 3.126, 6.293], [7.28, 8.556, 11.4], [2.128, 6.966, 10.235], [4.163, 9.337, 13.967], [1.97, 2.593, 13.753], [1.903, 3.441, 7.379], [9.827, 6.727, 12.333], [0.908, 4.65, 6.856], [8.77, 2.534, 13.221], [4.53, 9.429, 12.387], [0.64, 10.018, 6.873], [0.274, 8.526, 6.382], [4.538, 0.976, 7.541], [0.555, 1.718, 10.286], [1.712, 7.989, 5.744], [5.526, 2.513, 13.751], [8.946, 5.669, 17.66], [2.235, 5.808, 21.765], [9.823, 2.249, 19.509], [10.208, 2.312, 21.558], [8.442, 9.367, 17.717], [2.236, 9.308, 21.768], [4.877, 2.434, 19.506], [4.806, 5.756, 19.463], [5.947, 2.65, 17.809], [2.19, 3.852, 18.318], [8.624, 0.524, 19.616], [3.701, 9.307, 23.165], [6.366, 0.564, 22.063], [7.481, 2.315, 21.766], [4.953, 5.813, 21.581], [6.366, 7.562, 22.064], [0.132, 3.834, 15.388], [4.996, 0.561, 23.538], [1.156, 5.668, 17.927], [7.812, 4.064, 23.582], [9.828, 9.365, 19.409], [6.19, 4.02, 19.945], [3.578, 7.353, 19.256], [7.478, 9.314, 21.768], [3.151, 9.613, 18.236], [3.701, 2.306, 23.165], [8.958, 2.312, 23.146], [10.25, 7.562, 23.513], [7.81, 0.565, 23.581], [10.207, 5.811, 21.558], [3.7, 5.807, 23.163], [4.953, 9.312, 21.582], [0.871, 7.633, 19.744], [1.835, 0.751, 17.752], [2.553, 7.556, 23.582], [7.299, 4.035, 15.87], [2.553, 4.057, 23.581], [4.997, 7.558, 23.538], [1.122, 0.557, 22.046], [8.862, 4.119, 19.683], [1.904, 7.786, 17.944], [1.121, 4.057, 22.043], [3.147, 1.878, 18.753], [2.553, 0.557, 23.586], [10.1, 5.797, 19.41], [8.958, 5.811, 23.146], [4.078, 9.494, 15.915], [2.338, 2.565, 16.386], [10.252, 4.059, 23.514], [8.856, 7.52, 19.547], [10.249, 0.562, 23.514], [4.997, 4.061, 23.539], [6.086, 7.61, 19.931], [4.954, 2.314, 21.582], [5.812, 0.531, 19.67], [4.84, 0.702, 16.353], [4.76, 9.111, 19.4], [0.593, 9.528, 17.796], [2.236, 2.306, 21.767], [7.307, 0.514, 17.888], [1.121, 7.558, 22.043], [8.957, 9.312, 23.146], [7.491, 4.119, 18.168], [7.48, 5.812, 21.766], [0.67, 7.556, 16.241], [3.87, 5.096, 17.621], [7.811, 7.562, 23.58], [6.366, 4.063, 22.064], [10.206, 9.312, 21.558], [0.899, 4.087, 19.937], [8.49, 2.297, 17.889], [3.385, 5.515, 12.112], [5.859, 9.102, 17.718], [4.66, 4.545, 13.206], [3.601, 4.104, 19.798], [6.343, 5.808, 18.173], [5.757, 2.277, 15.734], [2.247, 2.398, 12.039], [3.904, 4.805, 14.982], [8.88, 2.447, 15.159], [1.064, 3.166, 10.962], [4.353, 5.97, 16.158], [0.144, 1.286, 15.398], [2.217, 10.171, 15.914], [0.772, 0.544, 19.845], [0.64, 2.417, 18.058], [0.377, 9.451, 15.496], [10.191, 5.809, 16.022], [4.011, 2.797, 11.825], [7.444, 1.156, 15.884], [7.373, 7.57, 18.178], [3.507, 7.502, 16.434], [4.991, 0.448, 12.019]]}, "structure_after_r2SCAN": {"cell_angstrom": [10.5, 10.5, 29.0], "elements": "O Si Si Si O O O Si O O O O O O O Si O O Si Si O O Si O O Si O O Si O Si O Si O Si O O O Si O O O O O Si Si O O O Si O O O O Si O O Si O O O O O Si O Si O Si Si Si O O O O Hf O O O Hf Hf O Hf O Hf Hf O O Hf O O O O Hf O O O O Hf Hf O O O Hf O O Hf O O O O Hf O Hf Hf O O Hf Hf Hf O O O O O O O O O Hf O O Hf Hf Hf Hf O O O O Hf O O O O O Sc O O Sc Ge O Sc O Ge O O O O Sc Sc O O Sc O O", "tags": "000101011001010100111011011100010111100000010000100101010111101011000101121212111112222212121112122222221121222112121211212212111121221211222111111111111111111111111", "positions_angstrom": [[7.743, 0.365, 5.748], [9.655, 6.299, 8.366], [7.18, 1.645, 6.623], [8.774, 6.053, 11.22], [1.966, 5.513, 5.95], [2.793, 4.338, 9.761], [10.245, 7.582, 7.582], [2.058, 8.592, 10.334], [1.577, 0.904, 11.307], [6.762, 8.245, 5.553], [7.498, 1.3, 8.201], [0.253, 8.891, 13.587], [8.402, 5.485, 7.716], [5.862, 8.576, 12.138], [0.429, 5.288, 8.288], [5.427, 1.958, 12.043], [3.124, 0.401, 6.974], [3.268, 7.054, 7.712], [10.118, 8.354, 12.224], [3.104, 5.767, 10.513], [7.396, 6.927, 11.155], [9.973, 4.476, 5.996], [7.162, 5.549, 14.744], [6.075, 6.569, 15.527], [5.882, 6.712, 7.541], [1.284, 2.684, 15.027], [8.625, 9.016, 12.111], [7.157, 9.704, 10.203], [1.796, 0.036, 7.844], [5.55, 1.588, 6.423], [4.544, 6.226, 8.299], [0.578, 8.844, 10.99], [3.195, 3.532, 8.391], [9.425, 6.628, 9.866], [8.426, 2.822, 11.56], [6.816, 2.389, 11.29], [8.593, 4.436, 11.23], [1.057, 1.199, 8.739], [6.973, 10.341, 8.75], [4.412, 6.795, 5.414], [4.245, 4.676, 7.916], [9.366, 8.758, 5.562], [4.045, 2.17, 8.499], [8.594, 6.265, 14.792], [7.913, 9.271, 6.142], [8.308, 4.665, 6.319], [7.144, 5.593, 5.515], [2.264, 9.379, 8.89], [6.512, 5.202, 13.333], [2.872, 6.86, 6.134], [5.365, 10.351, 8.392], [4.549, 6.321, 9.901], [7.734, 9.245, 7.791], [3.291, 8.99, 11.346], [6.051, 6.814, 5.929], [9.405, 1.873, 10.558], [7.751, 3.126, 6.293], [7.267, 8.542, 11.358], [2.07, 6.971, 10.186], [4.225, 9.437, 13.861], [2.076, 2.71, 13.596], [1.903, 3.441, 7.379], [9.833, 6.718, 12.286], [0.908, 4.65, 6.856], [8.755, 2.561, 13.117], [4.524, 9.454, 12.275], [0.64, 10.018, 6.873], [0.274, 8.526, 6.382], [4.538, 0.976, 7.541], [0.527, 1.714, 10.248], [1.712, 7.989, 5.744], [5.497, 2.526, 13.556], [9.032, 5.749, 17.403], [2.309, 5.892, 21.496], [9.896, 2.344, 19.24], [10.282, 2.397, 21.289], [8.505, 9.457, 17.463], [2.31, 9.393, 21.498], [4.953, 2.515, 19.249], [4.892, 5.834, 19.199], [6.056, 2.73, 17.582], [2.279, 3.94, 18.068], [8.69, 0.628, 19.343], [3.776, 9.391, 22.896], [6.44, 0.648, 21.794], [7.555, 2.4, 21.496], [5.027, 5.898, 21.312], [6.44, 7.646, 21.794], [0.193, 3.916, 15.199], [5.07, 0.645, 23.268], [1.24, 5.745, 17.676], [7.886, 4.148, 23.313], [9.886, 9.456, 19.149], [6.27, 4.109, 19.687], [3.669, 7.429, 19.014], [7.552, 9.398, 21.499], [3.225, 9.684, 18.022], [3.775, 2.391, 22.896], [9.032, 2.397, 22.877], [10.324, 7.647, 23.243], [7.884, 0.65, 23.312], [10.281, 5.896, 21.289], [3.774, 5.892, 22.894], [5.027, 9.397, 21.313], [0.947, 7.712, 19.498], [1.922, 0.841, 17.537], [2.627, 7.641, 23.312], [7.342, 4.107, 15.647], [2.628, 4.142, 23.312], [5.071, 7.643, 23.269], [1.196, 0.642, 21.777], [8.939, 4.205, 19.426], [1.977, 7.866, 17.704], [1.195, 4.142, 21.774], [3.22, 1.96, 18.539], [2.627, 0.641, 23.317], [10.186, 5.874, 19.137], [9.032, 5.896, 22.876], [4.19, 9.584, 15.795], [2.434, 2.683, 16.186], [10.326, 4.143, 23.245], [8.938, 7.602, 19.269], [10.323, 0.646, 23.244], [5.071, 4.145, 23.27], [6.179, 7.692, 19.667], [5.028, 2.398, 21.313], [5.887, 0.603, 19.416], [4.912, 0.812, 16.243], [4.844, 9.176, 19.154], [0.661, 9.619, 17.562], [2.31, 2.39, 21.498], [7.357, 0.603, 17.63], [1.195, 7.643, 21.774], [9.031, 9.396, 22.876], [7.572, 4.206, 17.912], [7.554, 5.897, 21.497], [0.741, 7.648, 16.036], [3.964, 5.174, 17.381], [7.885, 7.646, 23.311], [6.44, 4.147, 21.795], [10.28, 9.396, 21.289], [0.972, 4.166, 19.677], [8.6, 2.396, 17.583], [3.265, 5.5, 12.069], [5.909, 9.15, 17.444], [4.684, 4.552, 12.998], [3.687, 4.184, 19.55], [6.433, 5.894, 17.909], [5.788, 2.36, 15.524], [2.272, 2.455, 11.886], [3.978, 4.85, 14.777], [8.944, 2.502, 15.045], [1.02, 3.184, 10.867], [4.419, 6.051, 15.911], [0.253, 1.374, 15.216], [2.323, 10.26, 15.733], [0.845, 0.629, 19.596], [0.718, 2.501, 17.812], [0.472, 9.578, 15.32], [10.261, 5.916, 15.751], [4.029, 2.814, 11.609], [7.478, 1.215, 15.662], [7.463, 7.644, 17.893], [3.57, 7.575, 16.215], [4.986, 0.452, 11.832]]}, "run_times": ["melt and quench of 2 cells with the learned potential PET-MAD, 64 runs (165 atoms): 1,991 to 5,880 s each on 4 vCPUs (AMD EPYC, Intel Xeon).", "r²SCAN relaxation, 128 runs (165 atoms): 129 to 1,307 s each on 16 vCPUs (AMD EPYC, Intel Xeon).", "HSE06 single point, 4 runs (165 atoms): 437 to 1,139 s each on 16 vCPUs (AMD EPYC, Intel Xeon)."]}